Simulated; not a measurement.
{"material": "amorphous Mo₄₇N₃₃Ti₂₀", "nominal_atomic_percent": {"Mo": 47.0, "N": 33.0, "Ti": 20.0}, "how_its_cells_were_made": "The learned potential PET-MAD-S 1.6 cooled 6 melts of about 100 atoms (starting temperature 3200 to 3500 K) at 75 to 230 K/ps, with its pressure corrected to DFT's, to 45% of their starting temperature, and then to 300 K in a few ps. VASP, in r²SCAN at one k-point, without spin, then relaxed each glass's atoms and volume at 0 K. Springs keep nitrogen atoms from pairing while a cell is hot, so a real melt might lose that nitrogen as gas. So fast a quench leaves more disorder than a real glass has, and the composition may really crystallise or unmix.", "cell": "Number 3 of 6. One cell's values scatter about the glass's.", "atoms_in_the_cell": {"Mo": 46, "N": 32, "Ti": 20}, "structure": {"method": "A learned potential's quench, relaxed in r²SCAN by VASP.", "cubic_cell_side_angstrom": 10.751, "positions_angstrom": {"Mo": [[2.47, 6.61, 1.73], [3.84, 6.01, 8.15], [0.34, 1.81, 4.03], [4.11, 8.31, 5.96], [5.31, 8.45, 8.29], [8.98, 7.99, 7.06], [6.42, 4.48, 4.16], [7.24, 1.78, 5.53], [7.04, 9.91, 9.64], [6.2, 0.11, 1.26], [1.82, 4.05, 7.16], [1.61, 10.23, 5.17], [8.06, 9.21, 4.38], [4.04, 3.61, 9.69], [2.79, 1.93, 8.21], [2.33, 0.73, 2.64], [4.06, 5.71, 5.59], [5.8, 1.75, 9.27], [2.38, 7.64, 4.04], [1.93, 3.85, 1.59], [2.01, 1.98, 10.58], [10.1, 2.94, 6.48], [5.55, 10.11, 4.37], [3.48, 7.79, 10.15], [7.06, 9.84, 6.77], [10.57, 1.71, 1.47], [6.01, 8.1, 0.35], [9.93, 5.41, 8.24], [10.66, 2.65, 9.23], [8.34, 1.26, 8.04], [8.15, 6.75, 3.8], [4.62, 5.4, 0.68], [9.71, 9.49, 9.44], [4.27, 0.0, 6.91], [6.17, 5.68, 9.02], [4.13, 1.96, 1.26], [8.5, 0.92, 0.1], [6.57, 6.86, 6.11], [9.65, 0.07, 5.66], [0.42, 0.42, 7.94], [8.1, 7.27, 9.65], [1.84, 4.99, 9.73], [9.98, 5.49, 5.66], [2.69, 2.0, 5.34], [10.7, 10.08, 2.86], [2.27, 9.28, 7.99]], "N": [[1.77, 8.47, 6.14], [9.69, 8.19, 3.09], [7.01, 7.48, 2.11], [9.98, 10.37, 0.79], [5.66, 10.64, 8.31], [9.29, 2.8, 0.18], [7.15, 2.72, 3.43], [3.07, 3.98, 5.4], [4.96, 1.21, 5.43], [2.1, 7.16, 8.77], [3.17, 2.57, 3.05], [9.24, 10.14, 7.53], [0.79, 6.39, 4.64], [0.85, 5.67, 0.96], [1.85, 8.34, 0.74], [7.14, 10.06, 2.84], [1.98, 9.54, 3.27], [5.56, 5.17, 7.01], [4.31, 7.42, 1.31], [9.07, 3.48, 8.14], [4.52, 0.22, 2.67], [8.96, 5.32, 2.27], [9.22, 1.9, 4.84], [0.21, 3.53, 2.76], [10.02, 7.51, 8.8], [2.89, 0.2, 0.65], [6.68, 2.43, 7.43], [8.0, 5.25, 5.19], [7.94, 6.26, 7.8], [6.24, 4.33, 10.54], [2.21, 0.54, 6.82], [5.72, 5.07, 2.36]], "Ti": [[10.62, 6.43, 2.77], [8.43, 9.01, 1.56], [0.6, 7.27, 10.24], [10.03, 4.51, 0.8], [5.19, 1.93, 3.64], [10.6, 8.16, 4.99], [1.33, 4.46, 4.38], [7.42, 5.81, 1.13], [8.25, 1.04, 3.08], [1.47, 6.72, 6.91], [9.12, 3.79, 3.69], [1.15, 10.06, 0.1], [7.94, 3.62, 9.77], [7.53, 4.32, 6.99], [6.4, 3.14, 1.46], [4.15, 10.49, 9.92], [3.95, 4.37, 3.23], [4.94, 3.2, 6.62], [5.32, 7.02, 3.12], [3.52, 9.26, 1.81]]}}, "density": {"method": "The volume that VASP's r²SCAN gave after the learned potential's quench.", "known_error": "Against 31 measured amorphous metals it was 3% high on average, and its root-mean-square error in a change was 9%.", "g_per_cm3": 7.78}, "resistivity": {"method": "Calculated by the Kubo–Greenwood formula, in r²SCAN without spin, by our plane-wave PAW DFT code, at 500 eV on a shifted 3×3×3 mesh. The formula's delta function is broadened to a half-width of 0.1 eV at 1/e of its height. The conductivity is averaged over the axes. The structure is VASP's relaxed one, with no thermal motion, so the temperature enters only by the Fermi function. Spin–orbit coupling, localisation beyond the cell, and a real sample's impurities, voids and surfaces are left out.", "known_error": "It narrowly missed our bar on 93 measured amorphous metals with under 40% of Mn, Fe and Co. It was about 10% low on average, and the root-mean-square error of the logarithm was 26% (32% among films), against 53% for one constant. By a split made afterwards, the 71 that are based on transition metals give 21% against 28%, with 83% of clearly different pairs in the right order, where our bar is 85%. All ten that measure over 300 µΩ cm came out at 0.4 to 0.7 of that. Only one of the 93 held nitrogen, and none was a boride or phosphide of an early transition metal.", "at_300_k_microohm_cm": 173.0, "at_other_broadenings_microohm_cm": {"0.05 eV": 187.0, "0.2 eV": 175.0, "0.4 eV": 166.0}, "notes_on_the_results": {"cautions": ["Among the checked alloys that were calculated at 100 to 200 µΩ cm, one constant did as well as this method (22%), so a small difference from another such alloy may not be real."]}}, "density_of_states": {"method": "Our sums over the same levels, in r²SCAN without spin, by our plane-wave PAW DFT code, each broadened by exp(−x²/s²) with s = 0.15 eV, and counting both spins.", "known_error": "It wasn't checked against measurements. A measured Sommerfeld coefficient is larger than the bare one, by the electrons' coupling to vibrations and spins.", "at_the_fermi_level_per_ev_and_atom": 0.52}, "run_times": ["r²SCAN ground state and Kubo–Greenwood sums in our DFT code (98 atoms): 168 s on 16 vCPUs (AMD EPYC)."]}